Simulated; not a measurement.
{"title": "Diffusion of Nb through Mo₃Al, by Mo vacancies", "series": ["Guests in Mo₃Al, on the Mo site", "Nb in intermetallic compounds, on a host atom's site"], "method": "Plane-wave PAW DFT in our DFT code, in a neutral periodic cell of the ideal crystal, of fixed size, at 0 K, with no zero-point energy or spin–orbit coupling. The learned potential PET-MAD-S 1.6 proposed starting structures, and gives none of the values. r²SCAN relaxed them with quicker settings: a 2×2×2 k-mesh, a smearing of 0.2 eV, coarser grids, larger cores for a host's late metals, and plane waves that fade out around 390 eV. r²SCAN's energies are single points at those structures, on a 5×5×5 mesh (interpolated from a coarser one) with that cutoff at 450 eV and a search for lower electronic and magnetic states, and are extrapolated from a smearing of 0.1 eV to none. PBEsol, RPBE and optB86b-vdW gave single points on the coarse mesh, with spin only where r²SCAN has moments and with those structures stretched to each one's own lattice, and take r²SCAN's correction for the mesh.", "search": "The potential found 9 forms and tried 53 paths between them. r²SCAN then made 10 relaxations, screened the saddles that could matter by single points, and made 10 climbing-image elastic bands, from bent starts. No saddle's vibrations were calculated. The search allows one vacancy, within 4.7 Å of the guest, and at most one host atom on a wrong site, so it leaves out clusters of vacancies. This is diffusion through the perfect lattice, while in a real film grain boundaries are often much faster.", "definitions": "The migration barrier is the highest saddle of the lowest path found on which the guest can travel without end, over the defect's lowest form. The pair has to travel as a whole, so the vacancy must also get round the guest, or leave it and come back. A binding energy is positive where the two attract. The activation energies are the highest saddle over the lone guest on its site, with and without the cost of making the vacancy, and hold at low temperature while few guests are paired. But where a vacancy costs less than the binding energy, most guests on these sites are paired in equilibrium, so the one with equilibrium vacancies counts from the pair, and equals the migration barrier. Clusters aren't allowed for. A guest that prefers another sort of site has to pay that difference too. A removed host atom goes to a reservoir at either of two limits. Each is where the host meets that pure element (body-centred cubic Mo; face-centred cubic Al) or, if that comes first, where the other element's vacancies cost nothing. Each method has its own limits, which are named as in r²SCAN. These are outer bounds, which ignore antisites, the host's other compounds and any that the guest would form. A relaxation volume is by how much the defect would swell a free crystal, and directions are on the conventional cell's three axes.", "known_errors": "Against measurements, the main method's activation energies with equilibrium vacancies, taken at a pure element's chemical potential or midway between the two and not at these records' narrower limits, were 51% off on average (2.25 eV, and at worst 101% too high, for Mo in MoSi₂) for 10 cases in TiC, ZrC, NbC, NiAl, MoSi₂, TiSi₂, CoSi₂ and TiN, and 9 were too high. That misses our mark for the values. The other functionals erred alike. The cell's size and the search's limits explain a part. The rest, which wasn't tested, is probably that real samples are off stoichiometry, and diffuse by clusters of defects or along boundaries. So diffusion in a real film may be many decades faster. The barrier wasn't checked apart from the other terms. In tests, a final mesh 1.6 times as dense moved 9 barriers by 0.01 eV on average (0.4% of their size, and 0.03 eV at most), and 21 vacancies' formation energies by 0.03 eV on average (1.4% of their size, and 0.13 eV at most). Cells of twice the size moved 14 barriers by 0.09 eV on average (3.0% of their size, and 0.39 eV at most), and 12 vacancies' formation energies by 0.07 eV on average (2.3% of their size, and 0.29 eV at most). VASP in our DFT code's place moved 7 barriers by 0.01 eV on average (0.3% of their size, and 0.02 eV at most), and 4 vacancies' formation energies by 0.01 eV on average (0.3% of their size, and 0.02 eV at most). The search can miss a lower path or form. Of 53 routes that a test searched again, twice as hard and with other potentials, 4 ended with a saddle or a resting form over 0.1 eV lower, and 2 with one that much higher, by up to 23% of the barrier. Binding energies are less sure in proportion. The denser mesh moved 7 of them by 0.03 eV on average (9% of their size, and 0.06 eV at most), and the larger cells moved 10 by 0.04 eV (10%, and 0.14 eV at most).", "doubts": ["Some of these results are doubtful; see the notes after them."], "host": {"name": "Mo₃Al", "structure": "Cr₃Si type (A15)", "space_group": "Pm-3n (223)", "r²SCAN lattice constants, Å": [4.947, 4.947, 4.947], "r²SCAN bulk modulus, GPa": 235, "supercell": "128 sites, at least 13.99 Å from their images", "formation energy, eV per atom": {"r²SCAN": -0.26, "PBEsol": -0.24, "RPBE": -0.23, "optB86b-vdW": -0.23}, "r²SCAN mean Bader charges, e": {"Mo": -0.39, "Al": 1.18}, "r²SCAN chemical potentials, in eV from the pure elements'": {"Mo-rich": {"Mo": 0.0, "Al": -1.03}, "Al-rich": {"Mo": -0.34, "Al": 0.0}}}, "values": {"migration barrier, eV": {"r²SCAN": 3.66, "PBEsol": 3.6, "RPBE": 3.37, "optB86b-vdW": 3.46}, "vacancy's formation energy, eV": {"against pure Mo": {"r²SCAN": 3.36, "PBEsol": 3.35, "RPBE": 3.05, "optB86b-vdW": 3.2}, "Mo-rich": {"r²SCAN": 3.36, "PBEsol": 3.35, "RPBE": 3.05, "optB86b-vdW": 3.2}, "Al-rich": {"r²SCAN": 3.02, "PBEsol": 3.03, "RPBE": 2.74, "optB86b-vdW": 2.9}}, "activation energy with equilibrium vacancies, eV": {"Mo-rich": {"r²SCAN": 6.85, "PBEsol": 6.79, "RPBE": 6.26, "optB86b-vdW": 6.51}, "Al-rich": {"r²SCAN": 6.5, "PBEsol": 6.48, "RPBE": 5.96, "optB86b-vdW": 6.21}}, "binding energy of the lowest pair, eV": {"r²SCAN": 0.17, "PBEsol": 0.15, "RPBE": 0.15, "optB86b-vdW": 0.15}, "activation energy at a fixed concentration of vacancies, eV": {"r²SCAN": 3.48, "PBEsol": 3.45, "RPBE": 3.21, "optB86b-vdW": 3.31}, "r²SCAN binding energy of a pair 4.63 Å apart, partly with the quicker settings, eV": -0.03, "the path's highest hop that moves the guest": {"in which": "the guest moves 3.04 Å", "its top over the lowest pair, eV": {"r²SCAN": 3.51, "PBEsol": 3.46, "RPBE": 3.25, "optB86b-vdW": 3.34}}, "directions": "That barrier is for travel in all three dimensions.", "agreement": "r²SCAN, PBEsol, RPBE and optB86b-vdW put the migration barrier from 3.37 to 3.66 eV, a spread of 8% of r²SCAN's value."}, "rates": {"about": "Each is log₁₀ of a rate in s⁻¹, as ν exp(−E/kT) with that functional's energy. ν is 4.2 THz, the frequency in a sine-shaped well of the limiting hop's r²SCAN height, length and mass. That leaves out the entropy and the number of equivalent hops, which can add two or more decades, and an error of 0.1 eV is 0.75 decades at 400 °C.", "one pair's passages over the highest saddle": {"100 °C": {"r²SCAN": -36.8, "PBEsol": -36.0, "RPBE": -32.9, "optB86b-vdW": -34.1}, "400 °C": {"r²SCAN": -14.8, "PBEsol": -14.4, "RPBE": -12.6, "optB86b-vdW": -13.3}, "800 °C": {"r²SCAN": -4.6, "PBEsol": -4.3, "RPBE": -3.2, "optB86b-vdW": -3.6}}}, "the lowest form, in r²SCAN": {"form": "The guest is on a site of Mo, 0.16 Å from its centre. Empty site: Mo (2.3 Å from the guest).", "guest's nearest atoms' distances, Å": {"Mo": [2.6, 3.0, 3.0, 3.0, 3.01, 3.09, 3.09, 3.09, 3.09], "Al": [2.73, 2.73, 2.83, 2.83]}, "guest's Bader charge, e": 0.64, "guest's Bader volume, Å³": 16.6, "guest's moment, μB": 0.0, "relaxation volume, Å³": -1.7, "atoms around the guest (x y z from it, Å)": "Mo 2.60 0.00 0.00; Al -1.13 0.00 2.49; Al -1.13 0.00 -2.49; Al 1.39 2.46 0.00; Al 1.39 -2.47 0.00; Mo -1.05 2.52 -1.24; Mo -1.05 2.52 1.24; Mo -1.06 -2.52 -1.24; Mo -1.06 -2.53 1.24; Mo 1.37 1.23 -2.48; Mo 1.37 -1.24 -2.48; Mo 1.37 1.23 2.48; Mo 1.37 -1.24 2.48"}, "the highest saddle, in r²SCAN": {"on a hop in which": "an atom of Mo moves 3.11 Å", "that atom's nearest atoms' distances, Å": {"Mo": [2.44, 2.46, 2.61], "Al": [2.48, 2.5]}, "guest's nearest atoms' distances, Å": {"Mo": [2.5, 2.51, 2.98, 3.02, 3.04, 3.07, 3.07, 3.08, 3.09], "Al": [2.75, 2.76, 2.79, 2.82]}, "guest's Bader charge, e": 0.48, "guest's Bader volume, Å³": 15.5, "guest's moment, μB": 0.0, "relaxation volume, Å³": 2.4, "atoms around the guest (x y z from it, Å)": "Mo -2.50 -0.03 -0.08; Mo 2.51 -0.03 -0.09; Al -1.37 -0.22 2.38; Al 1.26 2.45 -0.01; Al 1.24 -2.49 -0.04; Al -1.22 -0.02 -2.54; Mo 1.23 -1.14 2.46; Mo -1.31 2.45 1.19; Mo -1.23 2.46 -1.29; Mo -1.25 -2.55 1.17; Mo 1.25 1.22 -2.53; Mo -1.23 -2.50 -1.30; Mo 1.25 -1.25 -2.53"}, "path": {"about": "Energies here are r²SCAN's with the quicker settings, over form A, which is the lowest with the final ones. These hops can be repeated without end, and each round advances the guest by 2.47 Å along [1 0 0] on average.", "forms": {"A": {"energy, eV": 0.0, "form": "The guest is on a site of Mo, 0.16 Å from its centre. Empty site: Mo (2.3 Å from the guest)."}, "B": {"energy, eV": 0.21, "form": "The guest is on a site of Mo, 0.03 Å from its centre. Empty site: Mo (4.6 Å from the guest)."}, "C": {"energy, eV": 0.29, "form": "The guest is on a site of Mo, 0.01 Å from its centre. Empty site: Mo (3.0 Å from the guest)."}}, "hops": [{"from": "B", "to": "C", "in which": "an atom of Mo moves 3.11 Å", "top, eV": 3.59}, {"from": "C", "to": "C", "in which": "the guest moves 3.04 Å", "top, eV": 3.46}, {"from": "C", "to": "C", "in which": "an atom of Mo moves 2.34 Å", "top, eV": 1.84}, {"from": "C", "to": "C", "in which": "the guest moves 3.04 Å", "top, eV": 3.46}, {"from": "C", "to": "B", "in which": "an atom of Mo moves 2.29 Å", "top, eV": 1.72}]}, "notes_on_the_results": {"doubts": ["A host atom's hop limits the path, and atoms can take wrong sites well under its top. Cycles with two host atoms on wrong sites weren't tried, so the barrier is an upper bound."]}, "run_times": ["r²SCAN relaxation of the perfect supercell, in our DFT code (128 atoms): 73 s on 16 vCPUs (AMD EPYC).", "r²SCAN single points at the full cutoff, on the fine mesh with a search for lower electronic states, and on the coarse mesh, in our DFT code, 7 runs (127 to 128 atoms): 38 to 51 s each on one H100.", "single points in PBEsol, RPBE, optB86b-vdW, in our DFT code, 4 runs (127 to 128 atoms): 11 to 26 s each on one H100.", "relaxations of a reference crystal or molecule in each functional, in our DFT code, 8 runs (1 to 8 atoms): 4 to 21 s each on 8 vCPUs (AMD EPYC).", "a search for forms and paths with the learned potential PET-MAD-S 1.6, which only proposes structures (127 atoms): 467 s on 8 vCPUs (Intel Xeon).", "a stretch of the search for the lowest path, which is many r²SCAN relaxations and elastic bands, in our DFT code (127 atoms): 208 s on one H100.", "a search for single sites' forms with the learned potential PET-MAD-S 1.6, which only proposes structures, 2 runs (127 to 128 atoms): 94 to 300 s each on 4 vCPUs (AMD EPYC).", "r²SCAN relaxations of one site, in our DFT code, 2 runs (127 to 128 atoms): 239 to 265 s each on 8 vCPUs (AMD EPYC, AMD EPYC 9755)."]}